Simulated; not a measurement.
{"formula": "KNbSe2", "space_group": "P6_3/mmc", "property": "band gap", "method": {"name": "HSE06, without phonons or spin–orbit coupling, but for the values that name the coupling", "program": "dft", "known_error": "In our tests on 150 semiconductors to which it gave 1 to 4 eV, HSE06 missed the measured gap by 0.3 eV on average, and was up to about 1 eV too narrow in ionic ones."}, "notes": ["HSE06's band edges were sought on its k-mesh, at points where the ground state's bands lie at or near their edges, and where its own levels pointed to a narrower gap. So a place that symmetry doesn't fix is usually taken from those bands, and is only rough.", "Coordinates of k are in the reciprocal axes of the conventional cell."], "values": {"band_gap_eV": 1.19, "gap_type": "indirect", "valence_top_at": "Γ", "conduction_bottom_at": "near k = (0.14, 0.14, 0)", "least_direct_gap_eV": 1.37, "least_direct_gap_at": "K", "band_gap_with_spin_orbit_eV": 1.19}, "structure": {"cell": {"a": 3.614, "c": 16.232}, "sites": [["K", "2a", 0, 0, 0], ["Nb", "2b", 0, 0, 0.25], ["Se", "4f", "1/3", "2/3", 0.1501]], "relaxed_in": "r²SCAN", "starting_structure": "a calculated one from the Materials Project"}, "ground_state": {"method": "r²SCAN", "program": "dft", "energy_above_hull_meV_per_atom": 28, "band_gap_eV": 0.87, "magnetic_order": "none"}, "notes_on_the_results": {"notes": ["Spin–orbit coupling doesn't change the gap in r²SCAN on this structure, and so is taken not to change HSE06's."]}, "run_times": {"this_property": ["HSE06 single point with band energies (8 atoms, 128 k-points, bands at 4 k-points): 29 s on 16 vCPUs (AMD EPYC).", "HSE06 single point (8 atoms, 128 k-points): 46 s on 16 vCPUs (AMD EPYC).", "r²SCAN+SOC single point with band energies (8 atoms, 128 k-points, with a search for the band edges over many further k-points): 10 s on 16 vCPUs (Intel Xeon).", "Together these used 23 vCPU-minutes.", "Of these, the runs added for a study of the band edges with spin–orbit coupling (methods run: r²SCAN+SOC) used 2.7 vCPU-minutes.", "A calculation may also rest on runs that weren't added for it."]}}